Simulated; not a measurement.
{"formula": "ZnMnF6", "space_group": "P-31c", "property": "effective masses", "method": {"name": "r²SCAN+U without spin–orbit coupling or phonons, as the bare bands' conductivity masses, averaged over each edge's carriers at 300 K", "program": "The DFT code and BoltzTraP2 26.3.1"}, "notes": ["A carrier's mass is the harmonic mean over directions.", "The distance to the next band is the least at one k-point, among the states within 0.1 eV of the edge.", "A density-of-states mass is that of one band with both spins which would hold as many carriers.", "The moments are held in their order, which a real crystal may have lost at 300 K. Another order, even of nearly the same energy, can halve or double a heavy mass.", "These masses can depend strongly on the U, and with the same U two codes differed by a quarter in one of our tests. Real carriers in such a crystal may hop as small polarons, which are left out.", "Coordinates of k are in the reciprocal axes of the conventional cell.", "The remaining notes are on the crystal's structure and ground state.", "In our tests on five chlorides and bromides, the gap in r²SCAN with a U was up to 1.5 eV too narrow. We have tested no fluoride, whose gap may be several eV too narrow.", "r²SCAN+U can choose the wrong magnetic order, or give one to a crystal that really has none."], "caution": "Some of these results are doubtful; see the notes after them.", "values": {"electron_mass_mₑ": 2.4, "electron_masses_by_direction_mₑ": {"in the ab plane": 2.9, "along c": 1.7}, "electron_density_of_states_mass_mₑ": 3.2, "effective_density_of_conduction_states_at_300_K_per_cm3": 1.4e+20, "conduction_bottom_at": "M", "distance_to_the_next_conduction_band_of_its_spin_eV": 0.07, "distance_to_the_conduction_bottom_of_the_other_spin_eV": 0.98, "hole_mass_mₑ": 11, "hole_masses_by_direction_mₑ": {"in the ab plane": 9.9, "along c": 14}, "hole_density_of_states_mass_mₑ": 13, "effective_density_of_valence_states_at_300_K_per_cm3": 1.2e+21, "valence_top_at": "near k = (0.67, −0.33, 0.2)", "distance_to_the_next_valence_band_of_its_spin_eV": 0.0, "distance_to_the_valence_top_of_the_other_spin_eV": 0.01}, "structure": {"cell": {"a": 4.831, "c": 9.017}, "sites": [["Zn", "2c", "1/3", "2/3", 0.25], ["Mn", "2b", 0, 0, 0], ["F", "12i", 0.0167, 0.314, 0.1168]], "relaxed_in": "r²SCAN+U (U = 1.7 eV on Mn)", "starting_structure": "a calculated one from the Alexandria database"}, "ground_state": {"method": "r²SCAN+U", "program": "dft", "energy_above_hull_meV_per_atom": 8, "magnetic_order": "ferromagnetic", "kind_of_order_is_decided_in_this_method": false}, "notes_on_the_results": {"notes": ["The remaining notes are on the crystal's structure and ground state.", "The crystal lies 8 meV per atom above another structure of this formula, one from the Materials Project in space group R-3.", "The magnetic order is undecided, since the lowest states are too close to rank with confidence.", "The gap depends on the order: in r²SCAN+U and on the same k-points, another state, with opposed spins and no net moment, has a gap that is 0.14 eV wider."], "on_the_method": {"known_error": "We have no test on magnets or on bands as narrow as its holes', whose masses depend strongly on the functional and the U, and whose real carriers often hop as small polarons."}}, "run_times": {"this_property": ["r²SCAN+U single point with band energies, 6 runs (16 atoms, 256 k-points, spin-polarised): from 7 s (bands at 1 k-point) to 25 s (bands at 320 k-points) on 16 vCPUs (AMD EPYC), summing to 99 s.", "BoltzTraP2, band interpolation and Boltzmann transport (16 atoms, 18 bands, 329 irreducible k-points): 16 s on 4 vCPUs (AMD EPYC).", "Together these used 27 vCPU-minutes."]}}